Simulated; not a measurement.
{"formula": "Rb2BaNp2S7", "space_group": "I4/mmm", "property": "magnetic ground state among collinear orders", "method": {"name": "r²SCAN+rVV10", "program": "dft", "known_error": "On compounds of Ce, Yb and the actinides in our tests, it told rightly whether a magnet has a net moment or is an antiferromagnet in 29 of 41, and gave moments to 30 of 43 that have no magnetic order."}, "notes": ["The moments are spins alone, and a site's is that within a sphere whose radius is about 0.4 of its atom's shortest bond.", "A label such as S2 counts that element's sites, in the structure's order.", "The values with spin–orbit coupling rest on a further run, with no atom moved and the spins started along c. All the others leave it out. A small change in an actinide's spin doesn't show that the coupling matters little.", "A partly filled 5f shell has several states in r²SCAN, and a calculation can end in one that is up to 0.1 eV per atom above the lowest, with another gap and another ranking of the magnetic orders.", "The moments on neptunium are the spins alone, without the orbital moment, which opposes the spin and is usually as large or larger. The real moments on neptunium, and their order, may be quite different, or they may vanish.", "r²SCAN puts the filled 5f levels of neptunium too high and the empty ones too low, so the real gap may be much wider than r²SCAN's.", "With spin–orbit coupling a gap in r²SCAN+rVV10 is usually too narrow, so it needn't be nearer the real one than the gap without."], "caution": "Some of these results are doubtful; see the notes after them.", "values": {"magnetic_order": "antiferromagnetic", "kind_of_order_is_decided_in_this_method": false, "net_moment_μB_per_formula_unit": 0.0, "site_moments_μB": {"Np": [2.26, -2.26], "S2": [0.16, -0.16], "S3": [0.07, -0.07]}, "with_spin_orbit": {"sizes_of_spin_moments_μB": {"Np": 2.08, "S": {"from": 0.0, "to": 0.13}}}, "without_it_on_the_same_k_points": {"sizes_of_spin_moments_μB": {"Np": 2.26, "S": {"from": 0.0, "to": 0.16}}}, "list_of_orders": [{"order": "spins opposed in all of the Np–Np pairs at 5.17 Å, half at 5.19 Å and half at 8.87 Å", "energy_meV_per_magnetic_atom": -123}, {"order": "parallel spins", "energy_meV_per_magnetic_atom": 0}, {"order": "spins opposed in none of the Np–Np pairs at 5.17 Å, none at 5.19 Å and all at 8.87 Å", "energy_meV_per_magnetic_atom": 0.8}, {"order": "spins opposed in none of the Np–Np pairs at 5.17 Å, half at 5.19 Å and half at 8.87 Å", "energy_meV_per_magnetic_atom": 21}, {"order": "the ground state's order (spins opposed in all of the Np–Np pairs at 5.17 Å, none at 5.19 Å and all at 8.87 Å)", "energy_meV_per_magnetic_atom": 66}, {"order": "spins opposed in all of the Np–Np pairs at 5.17 Å, all at 5.19 Å and half at 8.87 Å", "energy_meV_per_magnetic_atom": 82}]}, "structure": {"cell": {"a": 5.208, "c": 26.242}, "sites": [["Rb", "4e", 0, 0, 0.1822], ["Ba", "2a", 0, 0, 0], ["Np", "4e", 0, 0, 0.402], ["S", "2b", 0, 0, 0.5], ["S", "4e", 0, 0, 0.3092], ["S", "8g", 0, 0.5, 0.0884]], "relaxed_in": "r²SCAN+rVV10", "starting_structure": "a calculated one from the Alexandria database"}, "ground_state": {"method": "r²SCAN+rVV10", "program": "dft", "energy_above_hull_meV_per_atom": 96}, "notes_on_the_results": {"notes": ["By their coarse meshes of k-points, the list's energies can be several meV off.", "The magnetic order is undecided, since the states that were compared may fill their orbitals differently. The values are for the one that ends lowest. Spins are opposed in all of the Np–Np pairs at 5.14 Å and in none at 5.21 Å. The spins form alternating (001) layers, 5.1 to 8.0 Å apart. The pairs that S bridges at over 140° are Np–S–Np at 5.14 Å (180°), all opposed; and Np–S–Np at 5.21 Å (169°), all parallel.", "This is the lowest state found from 11 collinear starts. The list's distances and energies, per Np, are from rougher runs with fewer k-points, on the structure to which parallel spins first relaxed. With the two compared states relaxed and with the full k-points, this state lies 102 meV per Np below parallel spins. The order that is lowest in the list ends 9.4 meV per Np above this one. The list leaves out further states, from +66 up. In the list, the states at 0, +0.8, +21 and +66 are metals.", "The starting structure's symmetry leaves electrons in a partly filled degenerate level, which this order's lower symmetry splits. Parallel spins weren't found with it split alike, so the difference between the two isn't a coupling of spins alone.", "Spin–orbit coupling, which the search of orders leaves out, splits an f shell's levels by itself, so the real crystal may gain nothing by distorting.", "A distortion to a lower symmetry strains the crystal by up to 0.5% and shifts atoms by up to 0.02 Å, which is averaged out in the structure that is given."]}}